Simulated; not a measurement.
{"series": "on hydroxylated monoclinic HfO₂(-111), with 2.3 terminal OH and 2.3 bridging OH per nm²: M(NMe₂)₄ binds at O–H and loses NMe₂ as HNMe₂", "what_changes": "the central atom M", "about": "These values are gathered from the members' own records, and the series may have further members that aren't given here. A pair of members is compared in the methods that have both. The methods disagree on it if two put it in opposite orders, each by more than any stated margin, and it's otherwise too close to tell if one is within that margin. Signs are counted likewise. A percentage is null where the mean size is within the margin. Agreement between methods doesn't show that they're right.", "quantities": [{"quantity": "the barrier from the lowest earlier minimum on the surface to the saddle, in eV", "methods_and_checks": ["Plane-wave PAW DFT on slabs in the DFT code, with no zero-point terms. A learned potential proposed the structures, r²SCAN+rVV10 converged them, and any other method is a single point on those. This sort of step missed our check against measurements. Against 4 measured apparent activation energies, of silanes with silica's OH and of water with Al–CH₃, with zero-point terms added, r²SCAN+rVV10 was off by 0.27 eV on average (31% of their mean size), and too low in 2. On the same structures the error was 0.26 eV (30%) in HSE06-D3(BJ), 0.28 eV (33%) in rev-vdW-DF2, 0.48 eV (56%) in RPBE. Of 5 differences over 0.3 eV between those cases, r²SCAN+rVV10 had the right sign in 3, and was off by 0.45 eV (55%) on average. One reference was measured in supercritical CO₂, and one is our slope through two measured rates. No barrier of a metal precursor, or on a nitride, was checked. As a rough test of energies, one molecule's ligand exchanges in r²SCAN+rVV10 released this share of a whole cycle's measured heat, which includes the film's condensation: 72% for Al₂O₃. RPBE has no dispersion term, so can put a state that dispersion binds, as it does a large adsorbed molecule, far too high. The methods' agreement is therefore also counted without it."], "members": [{"member": "Hf", "note": "Its own record lists a doubt. DFT also found a path with no barrier, whose end or products lie higher.", "r²SCAN+rVV10": 0.04, "HSE06-D3(BJ)": 0.06, "rev-vdW-DF2": 0.03, "RPBE": 0.05, "ωB97M-V": 0.12}, {"member": "Sn", "note": "Its own record lists a doubt. Its largest rise ends at a product far above its lowest.", "r²SCAN+rVV10": 0.06, "HSE06-D3(BJ)": 0.09, "rev-vdW-DF2": 0.05, "RPBE": 0.14, "ωB97M-V": 0.14}, {"member": "V", "note": "Its own record lists a doubt. Its largest rise ends at a product far above its lowest.", "r²SCAN+rVV10": 0.3, "HSE06-D3(BJ)": 0.33, "rev-vdW-DF2": 0.27, "RPBE": 0.39, "ωB97M-V": 0.38}, {"member": "Zr", "note": "Its own record lists a doubt. DFT also found a path with no barrier, whose end or products lie higher.", "r²SCAN+rVV10": 0.04, "HSE06-D3(BJ)": 0.06, "rev-vdW-DF2": 0.03, "RPBE": 0.05, "ωB97M-V": 0.11}], "agreement": {"margin": 0.03, "all methods but RPBE": {"on_each_member's_sign": {"agree": 2, "disagree": 0, "too_close_to_tell": 2}, "on_each_pair's_order": {"agree": 3, "disagree": 0, "too_close_to_tell": 3}}, "all methods": {"on_each_member's_sign": {"agree": 2, "disagree": 0, "too_close_to_tell": 2}, "on_each_pair's_order": {"agree": 3, "disagree": 0, "too_close_to_tell": 3}}, "HSE06-D3(BJ) against r²SCAN+rVV10": {"on_each_member's_sign": {"agree": 4, "disagree": 0}, "on_each_pair's_order": {"agree": 3, "disagree": 0, "too_close_to_tell": 3}, "mean_difference": 0.025, "mean_absolute_difference_as_percent_of_the_mean_size": 22.7, "mean_absolute_difference_in_changes_between_members_as_percent_of_their_mean_size": 5.0}, "rev-vdW-DF2 against r²SCAN+rVV10": {"on_each_member's_sign": {"agree": 2, "disagree": 0, "too_close_to_tell": 2}, "on_each_pair's_order": {"agree": 3, "disagree": 0, "too_close_to_tell": 3}, "mean_difference": -0.015, "mean_absolute_difference_as_percent_of_the_mean_size": 13.6, "mean_absolute_difference_in_changes_between_members_as_percent_of_their_mean_size": 7.5}, "ωB97M-V against r²SCAN+rVV10": {"on_each_member's_sign": {"agree": 4, "disagree": 0}, "on_each_pair's_order": {"agree": 3, "disagree": 0, "too_close_to_tell": 3}, "mean_difference": 0.0775, "mean_absolute_difference_as_percent_of_the_mean_size": 70.5, "mean_absolute_difference_in_changes_between_members_as_percent_of_their_mean_size": 3.8}, "RPBE against r²SCAN+rVV10": {"on_each_member's_sign": {"agree": 4, "disagree": 0}, "on_each_pair's_order": {"agree": 3, "disagree": 0, "too_close_to_tell": 3}, "mean_difference": 0.0475, "mean_absolute_difference_as_percent_of_the_mean_size": 43.2, "mean_absolute_difference_in_changes_between_members_as_percent_of_their_mean_size": 38.8}}}, {"quantity": "the largest rise on the whole way from the reactants to the products, any desorption included, in eV", "methods_and_checks": ["Plane-wave PAW DFT on slabs in the DFT code, with no zero-point terms. A learned potential proposed the structures, r²SCAN+rVV10 converged them, and any other method is a single point on those. This sort of step missed our check against measurements. Against 4 measured apparent activation energies, of silanes with silica's OH and of water with Al–CH₃, with zero-point terms added, r²SCAN+rVV10 was off by 0.27 eV on average (31% of their mean size), and too low in 2. On the same structures the error was 0.26 eV (30%) in HSE06-D3(BJ), 0.28 eV (33%) in rev-vdW-DF2, 0.48 eV (56%) in RPBE. Of 5 differences over 0.3 eV between those cases, r²SCAN+rVV10 had the right sign in 3, and was off by 0.45 eV (55%) on average. One reference was measured in supercritical CO₂, and one is our slope through two measured rates. No barrier of a metal precursor, or on a nitride, was checked. As a rough test of energies, one molecule's ligand exchanges in r²SCAN+rVV10 released this share of a whole cycle's measured heat, which includes the film's condensation: 72% for Al₂O₃. RPBE has no dispersion term, so can put a state that dispersion binds, as it does a large adsorbed molecule, far too high. The methods' agreement is therefore also counted without it."], "members": [{"member": "Hf", "note": "Its own record lists a doubt. DFT also found a path with no barrier, whose end or products lie higher.", "r²SCAN+rVV10": 0.04, "HSE06-D3(BJ)": 0.06, "rev-vdW-DF2": 0.03, "RPBE": 0.97, "ωB97M-V": 0.12}, {"member": "Sn", "note": "Its own record lists a doubt. Its largest rise ends at a product far above its lowest.", "r²SCAN+rVV10": 0.65, "HSE06-D3(BJ)": 0.65, "rev-vdW-DF2": 0.59, "RPBE": 1.3, "ωB97M-V": 0.65}, {"member": "V", "note": "Its own record lists a doubt. Its largest rise ends at a product far above its lowest.", "r²SCAN+rVV10": 0.65, "HSE06-D3(BJ)": 0.53, "rev-vdW-DF2": 0.48, "RPBE": 1.47, "ωB97M-V": 0.67}, {"member": "Zr", "note": "Its own record lists a doubt. DFT also found a path with no barrier, whose end or products lie higher.", "r²SCAN+rVV10": 0.04, "HSE06-D3(BJ)": 0.06, "rev-vdW-DF2": 0.03, "RPBE": 0.89, "ωB97M-V": 0.11}], "agreement": {"margin": 0.03, "all methods but RPBE": {"on_each_member's_sign": {"agree": 2, "disagree": 0, "too_close_to_tell": 2}, "on_each_pair's_order": {"agree": 4, "disagree": 0, "too_close_to_tell": 2}}, "all methods": {"on_each_member's_sign": {"agree": 2, "disagree": 0, "too_close_to_tell": 2}, "on_each_pair's_order": {"agree": 4, "disagree": 1, "too_close_to_tell": 1}}, "HSE06-D3(BJ) against r²SCAN+rVV10": {"on_each_member's_sign": {"agree": 4, "disagree": 0}, "on_each_pair's_order": {"agree": 4, "disagree": 0, "too_close_to_tell": 2}, "mean_difference": -0.02, "mean_absolute_difference_as_percent_of_the_mean_size": 11.6, "mean_absolute_difference_in_changes_between_members_as_percent_of_their_mean_size": 18.0}, "rev-vdW-DF2 against r²SCAN+rVV10": {"on_each_member's_sign": {"agree": 2, "disagree": 0, "too_close_to_tell": 2}, "on_each_pair's_order": {"agree": 4, "disagree": 0, "too_close_to_tell": 2}, "mean_difference": -0.0625, "mean_absolute_difference_as_percent_of_the_mean_size": 18.1, "mean_absolute_difference_in_changes_between_members_as_percent_of_their_mean_size": 21.7}, "ωB97M-V against r²SCAN+rVV10": {"on_each_member's_sign": {"agree": 4, "disagree": 0}, "on_each_pair's_order": {"agree": 4, "disagree": 0, "too_close_to_tell": 2}, "mean_difference": 0.0425, "mean_absolute_difference_as_percent_of_the_mean_size": 12.3, "mean_absolute_difference_in_changes_between_members_as_percent_of_their_mean_size": 11.9}, "RPBE against r²SCAN+rVV10": {"on_each_member's_sign": {"agree": 4, "disagree": 0}, "on_each_pair's_order": {"agree": 4, "disagree": 0, "too_close_to_tell": 2}, "mean_difference": 0.812, "mean_absolute_difference_as_percent_of_the_mean_size": 235.5, "mean_absolute_difference_in_changes_between_members_as_percent_of_their_mean_size": 35.7}}}, {"quantity": "the saddle's energy from the gas, in eV", "methods_and_checks": ["Plane-wave PAW DFT on slabs in the DFT code, with no zero-point terms. A learned potential proposed the structures, r²SCAN+rVV10 converged them, and any other method is a single point on those. This sort of step missed our check against measurements. Against 4 measured apparent activation energies, of silanes with silica's OH and of water with Al–CH₃, with zero-point terms added, r²SCAN+rVV10 was off by 0.27 eV on average (31% of their mean size), and too low in 2. On the same structures the error was 0.26 eV (30%) in HSE06-D3(BJ), 0.28 eV (33%) in rev-vdW-DF2, 0.48 eV (56%) in RPBE. Of 5 differences over 0.3 eV between those cases, r²SCAN+rVV10 had the right sign in 3, and was off by 0.45 eV (55%) on average. One reference was measured in supercritical CO₂, and one is our slope through two measured rates. No barrier of a metal precursor, or on a nitride, was checked. As a rough test of energies, one molecule's ligand exchanges in r²SCAN+rVV10 released this share of a whole cycle's measured heat, which includes the film's condensation: 72% for Al₂O₃. RPBE has no dispersion term, so can put a state that dispersion binds, as it does a large adsorbed molecule, far too high. The methods' agreement is therefore also counted without it."], "members": [{"member": "Hf", "note": "Its own record lists a doubt. DFT also found a path with no barrier, whose end or products lie higher.", "r²SCAN+rVV10": -3.08, "HSE06-D3(BJ)": -3.09, "rev-vdW-DF2": -2.37, "RPBE": 0.97, "ωB97M-V": -3.22}, {"member": "Sn", "note": "Its own record lists a doubt. Its largest rise ends at a product far above its lowest.", "r²SCAN+rVV10": -2.33, "HSE06-D3(BJ)": -2.25, "rev-vdW-DF2": -1.76, "RPBE": 1.3, "ωB97M-V": -2.26}, {"member": "V", "note": "Its own record lists a doubt. Its largest rise ends at a product far above its lowest.", "r²SCAN+rVV10": -1.18, "HSE06-D3(BJ)": -1.22, "rev-vdW-DF2": -0.81, "RPBE": 1.47, "ωB97M-V": -1.11}, {"member": "Zr", "note": "Its own record lists a doubt. DFT also found a path with no barrier, whose end or products lie higher.", "r²SCAN+rVV10": -3.18, "HSE06-D3(BJ)": -3.18, "rev-vdW-DF2": -2.48, "RPBE": 0.89, "ωB97M-V": -3.3}], "agreement": {"margin": 0.03, "all methods but RPBE": {"on_each_member's_sign": {"agree": 4, "disagree": 0}, "on_each_pair's_order": {"agree": 6, "disagree": 0}}, "all methods": {"on_each_member's_sign": {"agree": 0, "disagree": 4}, "on_each_pair's_order": {"agree": 6, "disagree": 0}}, "HSE06-D3(BJ) against r²SCAN+rVV10": {"on_each_member's_sign": {"agree": 4, "disagree": 0}, "on_each_pair's_order": {"agree": 6, "disagree": 0}, "mean_difference": 0.0075, "mean_absolute_difference_as_percent_of_the_mean_size": 1.3, "mean_absolute_difference_in_changes_between_members_as_percent_of_their_mean_size": 5.5}, "rev-vdW-DF2 against r²SCAN+rVV10": {"on_each_member's_sign": {"agree": 4, "disagree": 0}, "on_each_pair's_order": {"agree": 6, "disagree": 0}, "mean_difference": 0.588, "mean_absolute_difference_as_percent_of_the_mean_size": 24.1, "mean_absolute_difference_in_changes_between_members_as_percent_of_their_mean_size": 17.0}, "ωB97M-V against r²SCAN+rVV10": {"on_each_member's_sign": {"agree": 4, "disagree": 0}, "on_each_pair's_order": {"agree": 6, "disagree": 0}, "mean_difference": -0.03, "mean_absolute_difference_as_percent_of_the_mean_size": 4.1, "mean_absolute_difference_in_changes_between_members_as_percent_of_their_mean_size": 12.1}, "RPBE against r²SCAN+rVV10": {"on_each_member's_sign": {"agree": 0, "disagree": 4}, "on_each_pair's_order": {"agree": 6, "disagree": 0}, "mean_difference": 3.6, "mean_absolute_difference_as_percent_of_the_mean_size": 147.4, "mean_absolute_difference_in_changes_between_members_as_percent_of_their_mean_size": 69.3}}}, {"quantity": "the adsorption energy, in eV", "methods_and_checks": ["Plane-wave PAW DFT on slabs in the DFT code, with no zero-point terms. A learned potential proposed the structures, r²SCAN+rVV10 converged them, and any other method is a single point on those. This sort of step missed our check against measurements. Against 4 measured apparent activation energies, of silanes with silica's OH and of water with Al–CH₃, with zero-point terms added, r²SCAN+rVV10 was off by 0.27 eV on average (31% of their mean size), and too low in 2. On the same structures the error was 0.26 eV (30%) in HSE06-D3(BJ), 0.28 eV (33%) in rev-vdW-DF2, 0.48 eV (56%) in RPBE. Of 5 differences over 0.3 eV between those cases, r²SCAN+rVV10 had the right sign in 3, and was off by 0.45 eV (55%) on average. One reference was measured in supercritical CO₂, and one is our slope through two measured rates. No barrier of a metal precursor, or on a nitride, was checked. As a rough test of energies, one molecule's ligand exchanges in r²SCAN+rVV10 released this share of a whole cycle's measured heat, which includes the film's condensation: 72% for Al₂O₃. RPBE has no dispersion term, so can put a state that dispersion binds, as it does a large adsorbed molecule, far too high. The methods' agreement is therefore also counted without it."], "members": [{"member": "Hf", "note": "Its own record lists a doubt.", "r²SCAN+rVV10": -3.12, "HSE06-D3(BJ)": -3.15, "rev-vdW-DF2": -2.4, "RPBE": 0.91, "ωB97M-V": -3.34}, {"member": "Sn", "note": "Its own record lists a doubt. Its largest rise ends at a product far above its lowest.", "r²SCAN+rVV10": -2.39, "HSE06-D3(BJ)": -2.35, "rev-vdW-DF2": -1.82, "RPBE": 1.16, "ωB97M-V": -2.4}, {"member": "V", "note": "Its own record lists a doubt. Its largest rise ends at a product far above its lowest.", "r²SCAN+rVV10": -1.48, "HSE06-D3(BJ)": -1.55, "rev-vdW-DF2": -1.08, "RPBE": 1.08, "ωB97M-V": -1.48}, {"member": "Zr", "note": "Its own record lists a doubt.", "r²SCAN+rVV10": -3.22, "HSE06-D3(BJ)": -3.23, "rev-vdW-DF2": -2.51, "RPBE": 0.83, "ωB97M-V": -3.41}], "agreement": {"margin": 0.03, "all methods but RPBE": {"on_each_member's_sign": {"agree": 4, "disagree": 0}, "on_each_pair's_order": {"agree": 6, "disagree": 0}}, "all methods": {"on_each_member's_sign": {"agree": 0, "disagree": 4}, "on_each_pair's_order": {"agree": 5, "disagree": 1}}, "HSE06-D3(BJ) against r²SCAN+rVV10": {"on_each_member's_sign": {"agree": 4, "disagree": 0}, "on_each_pair's_order": {"agree": 6, "disagree": 0}, "mean_difference": -0.0175, "mean_absolute_difference_as_percent_of_the_mean_size": 1.5, "mean_absolute_difference_in_changes_between_members_as_percent_of_their_mean_size": 5.9}, "rev-vdW-DF2 against r²SCAN+rVV10": {"on_each_member's_sign": {"agree": 4, "disagree": 0}, "on_each_pair's_order": {"agree": 6, "disagree": 0}, "mean_difference": 0.6, "mean_absolute_difference_as_percent_of_the_mean_size": 23.5, "mean_absolute_difference_in_changes_between_members_as_percent_of_their_mean_size": 18.5}, "ωB97M-V against r²SCAN+rVV10": {"on_each_member's_sign": {"agree": 4, "disagree": 0}, "on_each_pair's_order": {"agree": 6, "disagree": 0}, "mean_difference": -0.105, "mean_absolute_difference_as_percent_of_the_mean_size": 4.1, "mean_absolute_difference_in_changes_between_members_as_percent_of_their_mean_size": 14.1}, "RPBE against r²SCAN+rVV10": {"on_each_member's_sign": {"agree": 0, "disagree": 4}, "on_each_pair's_order": {"agree": 5, "disagree": 1}, "mean_difference": 3.55, "mean_absolute_difference_as_percent_of_the_mean_size": 139.0, "mean_absolute_difference_in_changes_between_members_as_percent_of_their_mean_size": 83.2}}}, {"quantity": "the reaction energy, in eV", "methods_and_checks": ["Plane-wave PAW DFT on slabs in the DFT code, with no zero-point terms. A learned potential proposed the structures, r²SCAN+rVV10 converged them, and any other method is a single point on those. This sort of step missed our check against measurements. Against 4 measured apparent activation energies, of silanes with silica's OH and of water with Al–CH₃, with zero-point terms added, r²SCAN+rVV10 was off by 0.27 eV on average (31% of their mean size), and too low in 2. On the same structures the error was 0.26 eV (30%) in HSE06-D3(BJ), 0.28 eV (33%) in rev-vdW-DF2, 0.48 eV (56%) in RPBE. Of 5 differences over 0.3 eV between those cases, r²SCAN+rVV10 had the right sign in 3, and was off by 0.45 eV (55%) on average. One reference was measured in supercritical CO₂, and one is our slope through two measured rates. No barrier of a metal precursor, or on a nitride, was checked. As a rough test of energies, one molecule's ligand exchanges in r²SCAN+rVV10 released this share of a whole cycle's measured heat, which includes the film's condensation: 72% for Al₂O₃. RPBE has no dispersion term, so can put a state that dispersion binds, as it does a large adsorbed molecule, far too high. The methods' agreement is therefore also counted without it."], "members": [{"member": "Hf", "note": "Its own record lists a doubt.", "r²SCAN+rVV10": -3.52, "HSE06-D3(BJ)": -3.66, "rev-vdW-DF2": -2.95, "RPBE": -0.87, "ωB97M-V": -3.7}, {"member": "Sn", "note": "Its own record lists a doubt. Its largest rise ends at a product far above its lowest.", "r²SCAN+rVV10": -3.05, "HSE06-D3(BJ)": -3.13, "rev-vdW-DF2": -2.56, "RPBE": -0.65, "ωB97M-V": -3.09}, {"member": "V", "note": "Its own record lists a doubt. Its largest rise ends at a product far above its lowest.", "r²SCAN+rVV10": -2.66, "HSE06-D3(BJ)": -2.8, "rev-vdW-DF2": -2.19, "RPBE": -0.22, "ωB97M-V": -2.8}, {"member": "Zr", "note": "Its own record lists a doubt.", "r²SCAN+rVV10": -3.56, "HSE06-D3(BJ)": -3.72, "rev-vdW-DF2": -3.0, "RPBE": -0.91, "ωB97M-V": -3.75}], "agreement": {"margin": 0.03, "all methods but RPBE": {"on_each_member's_sign": {"agree": 4, "disagree": 0}, "on_each_pair's_order": {"agree": 6, "disagree": 0}}, "all methods": {"on_each_member's_sign": {"agree": 4, "disagree": 0}, "on_each_pair's_order": {"agree": 6, "disagree": 0}}, "HSE06-D3(BJ) against r²SCAN+rVV10": {"on_each_member's_sign": {"agree": 4, "disagree": 0}, "on_each_pair's_order": {"agree": 6, "disagree": 0}, "mean_difference": -0.13, "mean_absolute_difference_as_percent_of_the_mean_size": 4.1, "mean_absolute_difference_in_changes_between_members_as_percent_of_their_mean_size": 7.6}, "rev-vdW-DF2 against r²SCAN+rVV10": {"on_each_member's_sign": {"agree": 4, "disagree": 0}, "on_each_pair's_order": {"agree": 6, "disagree": 0}, "mean_difference": 0.522, "mean_absolute_difference_as_percent_of_the_mean_size": 16.3, "mean_absolute_difference_in_changes_between_members_as_percent_of_their_mean_size": 11.7}, "ωB97M-V against r²SCAN+rVV10": {"on_each_member's_sign": {"agree": 4, "disagree": 0}, "on_each_pair's_order": {"agree": 6, "disagree": 0}, "mean_difference": -0.137, "mean_absolute_difference_as_percent_of_the_mean_size": 4.3, "mean_absolute_difference_in_changes_between_members_as_percent_of_their_mean_size": 15.5}, "RPBE against r²SCAN+rVV10": {"on_each_member's_sign": {"agree": 4, "disagree": 0}, "on_each_pair's_order": {"agree": 6, "disagree": 0}, "mean_difference": 2.54, "mean_absolute_difference_as_percent_of_the_mean_size": 79.3, "mean_absolute_difference_in_changes_between_members_as_percent_of_their_mean_size": 30.3}}}]}